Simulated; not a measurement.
{"formula": "Hf6P2N", "space_group": "C2/m", "property": "plasma frequency and Fermi velocity", "method": {"name": "r²SCAN", "program": "The DFT code and BoltzTraP2 26.3.1", "known_error": "In our tests on 28 metals, its plasma frequencies missed the measured ones by 13% in the median and were mostly too high, most of all in the magnets Fe and FeSn, at 1.7 and 2.6 times the measured."}, "notes": ["BoltzTraP2 interpolated the bands from 389 irreducible k-points. The sums over the Fermi surface are at 300 K, without spin–orbit coupling. The plasma frequency is Drude's, unscreened. All electrons are taken to have one mean free path λ, which isn't calculated. Correlations that make electrons heavier are left out."], "values": {"plasma_frequency_eV": 3.2, "rms_fermi_velocity_1e5_m_per_s": 3.96, "resistivity_times_mean_free_path_1e-16_ohm_m2": 19.7, "lowest_plasma_frequency_eV": 2.22, "highest_plasma_frequency_eV": 4.02, "resistivity_times_mean_free_path_along_best_axis_1e-16_ohm_m2": 12.5, "resistivity_times_mean_free_path_along_worst_axis_1e-16_ohm_m2": 38.3}, "structure": {"cell": {"a": 10.76, "b": 3.425, "c": 8.306, "beta": 91.04}, "sites": [["Hf", "4i", 0.0604, 0, 0.7465], ["Hf", "4i", 0.3595, 0, 0.5573], ["Hf", "4i", 0.3647, 0, 0.9503], ["P", "4i", 0.2501, 0, 0.2497], ["N", "2a", 0, 0, 0]], "relaxed_in": "r²SCAN", "starting_structure": "a calculated one, made by putting other elements into a structure from the Materials Project or the Crystallography Open Database and relaxing it with the learned potential PET-OMat"}, "ground_state": {"method": "r²SCAN", "program": "dft", "energy_above_hull_meV_per_atom": 19, "magnetic_order": "none"}, "notes_on_the_results": {"notes": ["The plasma frequency is 4.02 eV along b, 3.12 at 2° from the normal to the ab plane and 2.22 at 2° from a, with a root mean square of 3.20. On their own k-mesh, these sums have 0.43 states per eV and atom at the Fermi level.", "The resistivity times λ is 12.5 × 10⁻¹⁶ Ω m² along b, 21.4 at 2° from the normal to the ab plane and 38.3 at 2° from a, with a harmonic mean of 19.7."]}, "run_times": {"this_property": ["r²SCAN single point with band energies, 3 runs (9 atoms, 288 k-points): from 14 s (bands at 157 k-points) to 20 s (bands at 389 k-points) on 16 vCPUs (AMD EPYC), summing to 52 s.", "BoltzTraP2, band interpolation and Boltzmann transport, 2 runs (9 atoms): 4 s (5 bands, 157 irreducible k-points) and 4 s (6 bands, 389 irreducible k-points) on 4 vCPUs (AMD EPYC).", "Together these used 14 vCPU-minutes."]}}